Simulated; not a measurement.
{"formula": "Co3Ir7", "space_group": "C2/m", "property": "magnetic ground state among collinear orders", "method": {"name": "r²SCAN", "program": "dft", "known_error": "On metals of V to Ni other than oxides and halides in our tests, it told rightly whether a magnet has a net moment or is an antiferromagnet in 82 of 96, made strong magnets' net moments 14% too large on average, and gave moments to 13 of 22 that have no magnetic order. Its competing phases and elements may have used any of our builds. Put on one zero, their energies agreed within 0.13 meV per atom in nine of ten, but about one magnetic run in fifty ended in another state."}, "notes": ["The moments are spins alone, and a site's is that within a sphere whose radius is about 0.4 of its atom's shortest bond.", "A label such as Co1 counts that element's sites, in the structure's order.", "The values with spin–orbit coupling rest on a further run, with no atom moved and the spins started along c. All the others leave it out.", "r²SCAN puts the magnetic metals Cr, Fe and Co too low in energy beside many of their compounds, so one that has been made can seem unstable, most of all where that element is among its competing phases.", "Plain r²SCAN's moments in the antiferromagnetic metals that we tested were about right where the measured ones are large, but 1 to 2 μB too high where those are about 2 μB or less. Plain r²SCAN also gives moments, small or large, to many metals that have no magnetic order."], "caution": "Some of these results are doubtful; see the notes after them.", "values": {"magnetic_order": "antiferromagnetic", "kind_of_order_is_decided_in_this_method": true, "net_moment_μB_per_formula_unit": 0.0, "site_moments_μB": {"Co1": [1.93, -1.93], "Co2": [1.97, -1.97], "Ir2": [0.13, -0.13], "Ir3": [0.28, -0.28], "Ir4": [0.07, -0.07]}, "with_spin_orbit": {"sizes_of_spin_moments_μB": {"Co": 1.92, "Ir": {"from": 0.0, "to": 0.26}}}, "without_it_on_the_same_k_points": {"sizes_of_spin_moments_μB": {"Co": 1.96, "Ir": {"from": 0.0, "to": 0.29}}}, "list_of_orders": [{"order": "the ground state's order (spins opposed in none of the Co2–Co2 pairs at 2.64 Å, none of the Co1–Co2 pairs at 3.75 Å and all at 3.80 Å)", "energy_meV_per_magnetic_atom": -33}, {"order": "spins opposed in none of the Co2–Co2 pairs at 2.64 Å, all of the Co1–Co2 pairs at 3.75 Å and all at 3.80 Å", "energy_meV_per_magnetic_atom": -12.4}, {"order": "parallel spins", "energy_meV_per_magnetic_atom": 0}, {"order": "spins opposed in all of the Co2–Co2 pairs at 2.64 Å, all of the Co1–Co2 pairs at 3.75 Å and all at 3.80 Å", "energy_meV_per_magnetic_atom": 8.1}]}, "structure": {"cell": {"a": 13.577, "b": 3.777, "c": 5.325, "beta": 101.83}, "sites": [["Co", "2a", 0, 0, 0], ["Co", "4i", 0.1966, 0, 0.6025], ["Ir", "2c", 0, 0, 0.5], ["Ir", "4i", 0.2014, 0, 0.1111], ["Ir", "4i", 0.398, 0, 0.697], ["Ir", "4i", 0.3994, 0, 0.1955]], "relaxed_in": "r²SCAN", "starting_structure": "a calculated one from the Alexandria database"}, "ground_state": {"method": "r²SCAN", "program": "dft", "energy_above_hull_meV_per_atom": 41}, "notes_on_the_results": {"notes": ["By their coarse meshes of k-points, the list's energies can be several meV off.", "Spins are parallel out to 2.74 Å, and opposed in half of the Co1–Co2 pairs at 3.73 Å and in none of the Co1–Co1 pairs at 3.78 Å.", "This is the lowest state found from 15 collinear starts. The list's distances and energies, per Co, are from rougher runs with fewer k-points, on the structure relaxed from parallel spins. With the two compared states relaxed and with the full k-points, this state lies 44 meV per Co below parallel spins. The list leaves out further states, from +4.1 up."]}}